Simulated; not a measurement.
{"what": "Modifying a surface, as before an etch: added HF, on a rearranged form of fluorinated rutile TiO₂(110), with terminal F and bridging F", "coverage": "6 HF molecules in the cell, which is 5.2 per nm², or 1 for each (1×1) cell of the unreconstructed face", "series": "The coverage changes, through 1, 2, 4, 6 and 8 in the cell.", "method": "Plane-wave PAW DFT in our DFT code, with a smooth cutoff centred on 570 eV, a Γ-centred 2×2 mesh, a dipole correction, and Gaussian smearing of 0.02 eV, extrapolated to zero. Slabs and gases were relaxed in r²SCAN+rVV10. RPBE, rev-vdW-DF2 and HSE06 are single points on the r²SCAN+rVV10 structures and lattice, and of those only rev-vdW-DF2 has dispersion. The cell keeps the untreated lattice, so a modified layer can be strained. Energies have no zero-point, thermal or spin–orbit terms, and none is a barrier. Each slab's energy had a search for lower electronic states, spin-polarised ones included (a lighter one in HSE06). Each gas is the lowest of a few shapes, in each functional's own lowest spin, which needn't be the measured ground state.", "starting_surface": "Ti₃₆F₁₂H₁₂O₇₂, over 114.8 Å². The slab was cut from the bulk crystal, with 3 trilayers, of which the lowest is held. Some of the top layer's O were each exchanged for two F, at places that were sought with the learned potential PET-MAD and ranked in r²SCAN+rVV10. Its back has split water, which stands in for the crystal below. Binding on this face swings with the number of layers. On the bare slab, split water is bound about 0.1 eV (8%) more strongly than the mean for six and seven layers, and NH₃ within 2% of it. The slab's highest filled level lies in its lower half, about 0.3 eV inside the upper half's gap. The slab's lowest empty level lies in its lower half, about 0.2 eV inside the upper half's gap. This is the ordered form. One in which a few F have changed places with in-plane O is lower by about 0.01 eV for each F. All that, and any count in its name, describes the surface as it was first made. A further search with nothing added, on learned potentials and then in DFT, found a rearranged form, which is the start here. Its energy against the first, in eV a cell, is -0.50 in r²SCAN+rVV10, -1.44 in RPBE and -0.67 in rev-vdW-DF2. Back bonds broken: 5 Ti–O and 2 Ti–F. New ones: 1 Ti–F and 2 Ti–O. Some F has gone into the slab, down to 1.4 Å under the first form's top cation. Atoms other than H, N, O, S and halogens that lie over 1.2 Å from the first places that they best match: 1 Ti (up to 2.4 Å; 1 lifted, by up to 2.0). Its top, from which heights count, lies 1.7 Å above the first form's. A real surface needn't have this form.", "search": "Basin hopping with short anneals, on the learned potentials PET-MAD-XS and PET-MAD-S (1.6), which have no spin, tried 8,885 structures, with the added atoms on the surface, in its bonds and beneath it. From the lowest, 200 more were tried on another learned potential. The lowest from a search that began on the surface as it was first made was a start and a candidate too. The lowest structures at a neighbouring coverage (after a further search) were also tried here, first on a learned potential. The surface's own atoms could move, but none was added or lost. A structure didn't count if a molecule had come off (but for a hydride that hydrogen bonds hold), if two like added atoms had bonded, if one lay among the held atoms, or if it stood over 6 Å above the starting top. DFT calculated 20 of them and relaxed 12, with PET-MAD-S choosing the optimiser's steps. The lowest in this cell needn't be the real surface's form, nor one that it can reach.", "known_errors": "This surface's values haven't been checked against measurements. On elemental metals, r²SCAN+rVV10 overbound 14 measured adatoms by a mean 12% of their bonds (0.41 eV), and RPBE erred by 5%. Against nine measured enthalpies of reactions among main-group gases, the bare electronic energies were off by a mean 2% (0.16 eV) in r²SCAN+rVV10, 8% in RPBE, 5% in rev-vdW-DF2 and 2% in HSE06. Against four of tungsten's fluorides, which also lack spin–orbit coupling, r²SCAN+rVV10 overbound by a mean 7% (0.9 eV). Removal energies haven't been checked against measurements, and aren't etch rates. They can jump by several eV between coverages, with how well the hole heals. Of about 1,600 whose remaining atoms another calculation also reached, a fifth were over 10% lower with the rest in its lowest known form. RPBE's removal energies can be far below the others'. In one test each on Si, TiN and HfO₂, relaxing the slabs in RPBE at its own volume raised them by 1, 5 and 19% (up to 0.65 eV), which closed under a fifth of that difference. A second search, twice as hard and from another seed, ended over 0.05 eV a cell above or below the first in 3 of 78 plain overlayers, and in 33 of 76 rebuilt layers. Those 33 differed by a median 3% of the mean reaction energy (0.04 eV), and four by over 10%. On the same structures and one k-point, VASP differed from our DFT code by a mean 0.7% in both 173 reaction energies (0.01 eV) and 100 removal energies (0.03 eV). Lower structures can still have been missed. A rebuilt layer's shift of levels depends on the structure that its search ended in, which all the methods share. In 76 such layers a second search moved it by a mean 22% (0.24 eV) in r²SCAN+rVV10, and by up to 2 eV, with a change of sign. It moved 78 plain overlayers' shifts by a mean 4%, and seven of those by 0.05 to 0.5 eV.", "lowest_structure_in_r²SCAN+rVV10": "Back bonds broken in the cell: 18 (5 of them to the starting surface's bridging OH, NHₓ or F). Added atoms that lie beneath a neighbour, other than H on N, O or a halogen: 0. Atoms other than H, N, O, S and halogens that lie over 1.2 Å from the starting places that they best match: 3 Ti (up to 5.7 Å; 2 lifted by over 1.5 Å, and at most 3.6). Still whole: 0 of the 6 HF. New bonds among the surface's own atoms: 4 Ti–O and 4 Ti–F. These changes count from the rearranged start. Of the back bonds of the surface as it was first made it breaks fewer (16), so some may only undo that rearrangement. Formed, and still on the surface: 2 H₂O (2 bonded to an atom of the surface).", "reaction_energies_eV (negative is downhill)": [{"reaction": "HF(g) → HF(surface, split or whole)", "mean_from_the_starting_surface": {"r²SCAN+rVV10": -1.01, "RPBE": -0.62, "rev-vdW-DF2": -0.86, "HSE06": -0.86}, "methods_on_its_sign": "they agree", "mean_from_4_to_6_in_the_cell": {"r²SCAN+rVV10": -1.12, "RPBE": -0.83, "rev-vdW-DF2": -0.92, "HSE06": -1.06}}], "taking_off_an_atom": {"about": "The energy to take one atom of the surface into the gas, alone or with ligands from within 5 Å. PET-MAD-S ranked up to 12 unlike atoms that have enough within that reach, mostly with only their own and the nearest others, and DFT relaxed what the easiest of those left behind. That had no further search, so each value is an upper bound on its reaction's energy in this cell. A lone atom was taken from a modified site. Bonds and moves are net changes, since a like atom can drop into the hole. Only these products were tried.", "from_this_surface": [{"leaves_as": "H₂O(g)", "its_unpaired_electrons_in_r²SCAN+rVV10": 0, "energy_eV": {"r²SCAN+rVV10": 1.36, "RPBE": 0.49, "rev-vdW-DF2": 1.12, "HSE06": 1.02}, "methods_on_the_sign": "they agree", "bonds_cut": {"Ti–O": 1}, "its_ligands": "It had 2 of its 2 ligands already.", "atoms_tried": 2, "largest_move_of_the_rest_Å": 0.93}, {"leaves_as": "TiF₄(g)", "its_unpaired_electrons_in_r²SCAN+rVV10": 0, "energy_eV": {"r²SCAN+rVV10": 1.42, "RPBE": 0.03, "rev-vdW-DF2": 0.97, "HSE06": 0.79}, "methods_on_the_sign": "too near zero to tell", "bonds_cut": {"Ti–F": 2, "Ti–O": 1}, "net_bonds_gained_by_the_rest": {"Ti–O": 1}, "its_ligands": "It had 4 of its 4 ligands already.", "atoms_tried": 1, "largest_move_of_the_rest_Å": 2.89}]}, "the_modified_layer": {"about": "All in r²SCAN+rVV10, as means over each group. For the surface's own atoms, two numbers are the values before and after the modification. Bonds are judged by distance. A back bond joins two of the starting surface's atoms, other than H and terminal groups, and counts as broken once it's 25% longer or another atom has gone into it. ICOHP (more negative for a stronger covalent bond, and not a bond energy) and the bond order ICOBI come from our DFT code's own, still provisional projection, and compare only between bonds of the same elements. Bader's charges are left out where their basins are in doubt. Löwdin's depend on the projection, and show only trends. The starting surface already has atoms like the added ones, so which count as added, here and in the structure, goes only by matching their places, and differs from the net change. That also counts any contact that has only slipped across our limit for a bond, with hardly a move.", "added_atoms": [{"atoms": "4 F, bonded to 1 Ti", "height_over_those_Å": 0.43, "Bader_charge_e": -0.61, "Löwdin_charge_e": -0.4, "F–Ti": {"length_Å": 1.769, "ICOHP_eV": -6.01, "ICOBI": 0.9}}, {"atoms": "2 F, bonded to 2 Ti", "height_over_those_Å": 0.04, "Bader_charge_e": -0.73, "Löwdin_charge_e": -0.49, "F–Ti": {"length_Å": 1.994, "range_Å": [1.95, 2.05], "ICOHP_eV": -3.19, "ICOBI": 0.37}}, {"atoms": "6 H, bonded to 1 O", "height_over_those_Å": 0.19, "Bader_charge_e": 0.65, "Löwdin_charge_e": 0.43, "H–O": {"length_Å": 0.973, "ICOHP_eV": -9.33, "ICOBI": 0.74}}], "net_change_in_the_count_of_F_atoms, by_their_bonds_to_atoms_other_than_H": {"F with 1": 2, "F with 2": 4}, "lowest_and_highest_added_atom_over_the_starting_top_Å": [-4.67, 1.0], "mean_distance_to_the_nearest_like_added_atom_Å": {"F": 2.87, "H": 2.97}, "the_surface's_atoms": [{"atoms": "2 O, bonded to 1 H of the added atoms", "rise_Å": 0.0, "Bader_charge_e": [-1.17, -1.24], "change_of_Löwdin_charge_e": -0.01, "back_bonds_an_atom": {"before": 3.0, "kept": 2.0, "broken": 1.0}, "kept_back_bonds": {"to": "Ti", "length_Å": [2.03, 1.988], "ICOHP_eV": [-3.32, -3.73], "ICOBI": [0.429, 0.528]}}, {"atoms": "2 lifted O, bonded to 2 H of the added atoms", "rise_Å": 3.39, "Bader_charge_e": [-1.16, -1.23], "change_of_Löwdin_charge_e": 0.04, "back_bonds_an_atom": {"before": 3.0, "kept": 1.0, "broken": 2.0}, "kept_back_bonds": {"to": "Ti", "length_Å": [2.007, 2.085], "ICOHP_eV": [-3.54, -2.77], "ICOBI": [0.509, 0.371]}}, {"atoms": "4 Ti, bonded to 1 F of the added atoms", "rise_Å": -0.05, "Bader_charge_e": [2.37, 2.41], "change_of_Löwdin_charge_e": 0.02, "back_bonds_an_atom": {"before": 5.5, "kept": 3.8, "broken": 1.8, "new": {"O": 0.5, "F": 0.5}}, "kept_back_bonds": {"to": "F, O", "length_Å": [1.976, 1.918], "ICOHP_eV": [-4.01, -4.62], "ICOBI": [0.583, 0.691]}}, {"atoms": "2 lifted Ti, bonded to 2 F of the added atoms", "rise_Å": 2.63, "Bader_charge_e": [2.4, 2.5], "change_of_Löwdin_charge_e": 0.13, "back_bonds_an_atom": {"before": 5.5, "kept": 2.0, "broken": 3.5}, "kept_back_bonds": {"to": "F, O", "length_Å": [2.043, 2.005], "ICOHP_eV": [-3.02, -3.56], "ICOBI": [0.399, 0.494]}}], "broken_back_bonds_in_the_cell": 18}, "levels_eV": {"about": "The edges are the highest filled and lowest empty levels on the mesh, from the vacuum over the top face. The whole slab's are often states of its untreated back, so the upper half's take only levels with a third or more of their weight above about the starting slab's middle, and can jump by 1 eV or more as a level crosses that share. They are a thin slab's, which may be surface states, and aren't the bulk's ionisation energy or electron affinity.", "edges": {"r²SCAN+rVV10": {"before": {"whole_slab": [-8.79, -6.57], "upper_half": [-9.17, -6.19]}, "after": {"whole_slab": [-8.75, -6.53], "upper_half": [-8.93, -5.94]}}, "HSE06": {"before": {"whole_slab": [-9.61, -6.24], "upper_half": [-10.01, -5.81]}, "after": {"whole_slab": [-9.61, -6.24], "upper_half": [-9.8, -5.6]}}}, "rise_of_the_vacuum_level_over_the_held_atoms'_potential": {"r²SCAN+rVV10": -0.03, "RPBE": -0.04, "rev-vdW-DF2": -0.06, "HSE06": 0.01}}, "other_structures": {"others_that_r²SCAN+rVV10_relaxed_to_within_0.01_to_0.2_eV_a_cell": 3, "some_with_other_sites_or_bonds (which needn't be the next lowest)": [{"r²SCAN+rVV10_energy_above_this_one_eV_a_cell": 2.31, "added_atoms": "5 F bonded to 1 H; 5 H bonded to 1 F; 1 F bonded to 1 Ti; 1 H bonded to 1 O. Broken bonds of the surface's own: 0."}]}, "structure": {"about": "Relaxed in r²SCAN+rVV10, in Cartesian Å, and without its 60 deepest atoms.", "cell": [[10.972, 0.0, 0.0], [3.312, 10.46, 0.0], [0.0, 0.0, 30.0]], "added": ["F 9.53 6.55 15.39", "F 10.88 0.23 15.37", "H 10.13 4.11 14.46", "H 6.30 9.34 14.46", "F 7.45 7.71 14.05", "F 11.28 2.48 14.05", "H 5.22 8.85 13.46", "H 9.05 3.62 13.46", "F 4.27 1.41 10.83", "F 6.86 3.34 10.82", "H 4.61 3.77 9.72", "H 11.75 8.99 9.72"], "others": ["F 2.39 1.32 15.39", "F 7.05 5.46 15.37", "Ti 8.24 6.12 14.29", "Ti 1.10 0.89 14.29", "O 5.41 9.53 14.13", "O 9.24 4.30 14.13", "F 2.35 1.54 12.72", "F 9.49 6.77 12.72", "F 7.30 5.26 12.72", "F 0.15 0.03 12.72", "F 6.63 0.90 12.02", "F 2.80 6.13 12.02", "O 9.07 2.64 12.01", "O 5.24 7.87 12.01", "F 11.42 4.37 12.01", "F 7.59 9.60 12.01", "Ti 8.02 1.65 10.88", "Ti 4.20 6.88 10.88", "O 2.71 3.61 10.87", "O 9.85 8.84 10.87", "O 9.09 0.20 10.86", "O 5.26 5.43 10.86", "Ti 9.50 7.04 10.84", "Ti 2.36 1.81 10.84", "F 11.42 6.64 10.83", "F 3.03 8.57 10.82", "Ti 10.12 3.54 10.81", "Ti 6.29 8.77 10.81", "O 7.61 7.11 10.79", "O 11.44 1.88 10.79", "Ti 7.08 5.27 10.76", "Ti 10.91 0.04 10.76", "O 9.10 5.06 10.74", "O 5.27 10.29 10.74", "Ti 8.89 10.34 10.67", "Ti 1.75 5.11 10.67", "O 2.87 6.07 9.51", "O 6.70 0.84 9.51", "O 9.07 2.58 9.50", "O 5.24 7.81 9.50", "O 7.64 9.58 9.48", "O 11.47 4.35 9.48", "O 2.41 1.75 8.84", "O 9.55 6.98 8.84", "O 7.14 5.22 8.84", "O 14.28 10.45 8.84", "O 4.77 3.49 8.81", "O 11.91 8.72 8.81", "Ti 8.37 6.08 7.59", "Ti 1.23 0.85 7.58", "Ti 6.68 0.87 7.57", "Ti 2.85 6.10 7.57", "Ti 9.07 2.59 7.56", "Ti 5.25 7.82 7.56", "Ti 7.63 9.56 7.56", "Ti 11.46 4.33 7.56", "O 5.68 9.73 7.54", "O 9.51 4.50 7.54", "O 3.30 7.98 7.53", "O 7.13 2.75 7.53", "O 11.01 2.45 7.53", "O 7.18 7.68 7.53", "Ti 3.57 2.58 7.53", "O 4.75 1.01 7.52", "O 11.90 6.24 7.52", "Ti 10.71 7.81 7.52", "O 4.80 5.95 7.51", "O 8.63 0.71 7.51", "O 2.42 4.20 7.51", "O 9.56 9.43 7.51", "Ti 13.13 9.59 7.48", "Ti 5.99 4.36 7.48"]}, "run_times": ["r²SCAN+rVV10 relaxation of the starting surface in our DFT code, with other functionals' single points, 2 runs (132 atoms): 666 to 980 s each on 16 vCPUs (AMD EPYC, Intel Xeon).", "r²SCAN+rVV10 relaxations of a gas in our DFT code, with other functionals' single points, 3 runs (2 to 5 atoms): 167 to 1,851 s each on 8 vCPUs (AMD EPYC).", "relaxations with the treatment undone, on the learned potential PET-MAD-S (1.6): 132 s on 16 vCPUs (Intel Xeon).", "HSE06 single points in our DFT code, from r²SCAN+rVV10's states (132 atoms): 2,094 s on 32 vCPUs (Intel Xeon).", "basin hopping on the learned potentials PET-MAD-XS and PET-MAD-S (1.6), 4 runs (144 atoms): 2,459 to 5,414 s each on 16 vCPUs (AMD EPYC, Intel Xeon).", "random changes to structures, with no calculation: 7 s on 4 vCPUs (AMD EPYC).", "relaxations with a learned potential, and not DFT, 2 runs (144 atoms): 4 to 41 s each on one shared H100.", "r²SCAN+rVV10 relaxations of a coverage's candidates in our DFT code, with other functionals' single points (144 atoms): 7,353 s on 16 vCPUs (AMD EPYC 9755).", "r²SCAN+rVV10 relaxations of the surfaces that products leave behind, in our DFT code, with other functionals' single points, 2 runs (139 to 141 atoms): 1,836 to 2,532 s each on 16 vCPUs (AMD EPYC, Intel Xeon).", "HSE06 single points in our DFT code, from r²SCAN+rVV10's states (144 atoms): 127 s on one H100."]}